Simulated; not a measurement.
{"formula": "K2CdPb", "space_group": "Cmcm", "property": "orbital make-up of the electronic states", "method": {"name": "r²SCAN, with Löwdin's projections of the states", "program": "our DFT code", "known_error": "In our tests on 61 crystals, our DFT code and VASP agreed within 0.05 eV on a centre and 1 point on a share nine times in ten, but another choice of orbitals often changes a share by 10 to 60% of itself, and typically moves a centre by 0.1 eV, or by 0.3 for an early metal's d and 0.7 for a metal's p."}, "notes": ["Our DFT code projects the states on free atoms' orbitals, made orthogonal by Löwdin's method, and our own script averages over energy, so counts and shares are approximate.", "A shell's centre is the mean energy of the middle 80% of its filled states, over all its element's atoms, and its marks are the means around their 10% and 90% points. Its count includes its share of the bonds, so a formally empty shell has one too.", "In our tests against measurement (in arXiv:1505.05245 and arXiv:2007.11150), r²SCAN put the d states of Zn and Cd 1.6 to 3.2 eV too high.", "Energies are from the valence-band top, and states are counted down to −17 eV. A shell may have gaps between its marks, so its centre is a mean and needn't be a level. Weight in a distant band can pull a mark far out, and the centre too.", "The shares of the highest filled and the lowest empty state are means over any states that are degenerate with them. Those within 0.3 eV can differ, since a flatter band nearby can outweigh that state.", "These states are calculated without spin–orbit coupling, which would split Pb 6p, and could mix or swap the make-up of the band edges.", "The remaining notes are on the crystal's structure and ground state.", "A measured crystal that otherwise matches it is reported with a distortion to a lower symmetry, which the calculated one lacks.", "The ground state's two gaps alone don't show whether spin–orbit coupling has inverted the bands.", "Without spin–orbit coupling, the gap in r²SCAN of a compound of Pb, Bi or Po can be far wider than the real one, as it is in PbTe and Bi₂Te₃."], "caution": "Some of these results are doubtful; see the notes after them.", "values": {"filled_shells": {"K 3p": {"electrons_per_atom": 6.0, "centre_eV": -15.43, "lower_mark_eV": -15.5, "upper_mark_eV": -15.3}, "Cd 4d": {"electrons_per_atom": 10.0, "centre_eV": -9.02, "lower_mark_eV": -9.4, "upper_mark_eV": -8.7}, "Pb 6s": {"electrons_per_atom": 1.8, "centre_eV": -8.1, "lower_mark_eV": -9.6, "upper_mark_eV": -5.5}, "Pb 6p": {"electrons_per_atom": 3.9, "centre_eV": -1.1, "lower_mark_eV": -3.4, "upper_mark_eV": -0.4}}, "shares_within_0.3_eV_of_the_valence_band_top_percent": {"Pb 6p": 83, "Cd 4d": 1, "the rest": 16}, "shares_within_0.3_eV_of_the_conduction_band_bottom_percent": {"Pb 6p": 17, "Pb 6s": 1, "the rest": 82}, "shares_of_the_highest_filled_state_percent": {"Pb 6p": 90, "Cd 4d": 1, "the rest": 9}, "shares_of_the_lowest_empty_state_percent": {"Pb 6p": 21, "the rest": 79}}, "structure": {"cell": {"a": 11.027, "b": 8.646, "c": 6.504}, "sites": [["K", "8g", 0.1736, 0.354, 0.25], ["Cd", "4a", 0, 0, 0], ["Pb", "4c", 0, 0.7285, 0.25]], "relaxed_in": "r²SCAN", "starting_structure": "a calculated one from the Alexandria database"}, "ground_state": {"method": "r²SCAN", "program": "our DFT code", "energy_above_hull_meV_per_atom": 0, "magnetic_order": "none"}, "notes_on_the_results": {"notes": ["The highest energy at which K 3p holds most of the states is −15.32 eV, and the next band begins 5.45 eV above that.", "The rest of the states lies in shells that aren't named, such as most elements' outer s, or in no orbital, as between the atoms. At the conduction-band bottom it is so large that the named shells are a poor description. Most metals' empty p shells aren't projected on, so their neighbours' counts and shares take in part of that weight."]}, "run_times": {"this_property": ["Our DFT code, r²SCAN single point with density of states (8 atoms, 5×5×5 k-mesh, 576-point k-mesh for the density of states): 9 s on 16 vCPUs (AMD EPYC)."]}}